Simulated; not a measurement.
{"formula": "K5TcO4Cl2", "space_group": "Amm2", "property": "magnetic ground state among collinear orders", "method": {"name": "r²SCAN", "program": "dft", "known_error": "On insulators without a U in our tests, it told rightly whether a magnet has a net moment or is an antiferromagnet in 124 of 135, missed measured ordered moments by 0.4 μB on average, and gave an order to 9 of 22 that really have none. Its competing phases and elements may have used any of our builds. Put on one zero, their energies agreed within 0.13 meV per atom in nine of ten, but about one magnetic run in fifty ended in another state."}, "notes": ["The moments are spins alone, and a site's is that within a sphere whose radius is about 0.4 of its atom's shortest bond. That holds only a third to three quarters of a 4d or 5d ion's spin.", "A label such as O1 counts that element's sites, in the structure's order."], "caution": "Some of these results are doubtful; see the notes after them.", "values": {"magnetic_order": "antiferromagnetic", "kind_of_order_is_decided_in_this_method": true, "net_moment_μB_per_formula_unit": 0.0, "site_moments_μB": {"Tc": [0.9, -0.9], "O1": [0.11, -0.11], "O2": [0.12, -0.12]}, "list_of_orders": [{"order": "the ground state's order (spins opposed in half of the Tc–Tc pairs at 5.97 Å and all at 8.34 Å)", "energy_meV_per_magnetic_atom": -0.9}, {"order": "spins opposed in half of the Tc–Tc pairs at 5.97 Å and none at 8.34 Å", "energy_meV_per_magnetic_atom": -0.9}, {"order": "spins opposed in all of the Tc–Tc pairs at 5.97 Å and all at 8.34 Å", "energy_meV_per_magnetic_atom": -0.3}, {"order": "spins opposed in all of the Tc–Tc pairs at 5.97 Å and none at 8.34 Å", "energy_meV_per_magnetic_atom": -0.3}, {"order": "parallel spins", "energy_meV_per_magnetic_atom": 0}]}, "structure": {"cell": {"a": 8.341, "b": 9.937, "c": 6.604}, "sites": [["K", "2a", 0, 0, 0], ["K", "8f", 0.2931, 0.1837, 0.3918], ["Tc", "2b", 0.5, 0, 0.9017], ["O", "4c", 0.3245, 0, 0.068], ["O", "4e", 0.5, 0.1447, 0.7257], ["Cl", "4d", 0, 0.1976, 0.6561]], "relaxed_in": "r²SCAN", "starting_structure": "a calculated one from the Alexandria database"}, "ground_state": {"method": "r²SCAN", "program": "dft", "energy_above_hull_meV_per_atom": 35}, "notes_on_the_results": {"notes": ["By their coarse meshes of k-points, the list's energies can be several meV off.", "The lowest orders that were compared lie within 1 meV per magnetic atom of each other, so in this method the crystal would order only below about 10 K, if at all, unless other pairs of spins couple more strongly.", "Spins are opposed in half of the Tc–Tc pairs at 5.97 Å and in all at 6.60 Å. The spins form alternating (111) layers, 4.6 Å apart.", "This is the lowest state found from seven collinear starts. The list's distances and energies, per Tc, are from rougher runs with fewer k-points, on the structure relaxed from parallel spins. With the full k-points, and relaxed only where that promised a gain, this state lies 0.9 meV per Tc below parallel spins. Relaxing this order promised next to no gain, so its structure is the one to which the parallel start relaxed. The list leaves out further states, from 0.0 up.", "Without a U, the gap in r²SCAN of a compound with moments on an open d shell can be several times too narrow."]}}